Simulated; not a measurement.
{"formula": "MnRhBi3", "space_group": "Cmmm", "property": "one free layer's structure and bands, and the energy to peel it off the crystal", "method": {"name": "r²SCAN+rVV10", "program": "dft", "known_error": "Layers with moments or a Hubbard U are all but untested against measurement, and in our tests of r²SCAN+rVV10 on others its exfoliation energies lay within the wide scatter of measurements for three crystals and 35% under the one measurement for a fourth, and of gapless layers only graphene has been compared, whose work function it put 0.3 eV too low."}, "notes": ["The layer's values leave out spin–orbit coupling.", "The free layer keeps the order of spins that it has within the crystal, and no other was tried.", "r²SCAN can give a metal moments that the real one lacks, so the layer's may be false, and so may the bands that it has with them.", "The crystal's spins or orbitals distort it. The bulk structure given here averages that out, but the layer keeps it, and its strain and contacts are counted from the distorted crystal.", "The layer was relaxed with about 14 Å of vacuum between its images, keeping its symmetry, and wasn't tested for distortions or unstable vibrations. Its cell is converged to about 0.3% by its stress, with any steps made between relaxations in fixed cells.", "The space group and the ground state are the bulk crystal's, as are the sizes of the errors in the later notes, though their warnings about the method hold for the layer too.", "The remaining notes are on the crystal's structure and ground state.", "r²SCAN+rVV10 can give a metal moments that are too large, or that the real one lacks, and can choose the wrong order."], "caution": "Some of these results are doubtful; see the notes after them.", "values": {"exfoliation_energy_meV_per_Å2": 33.0, "exfoliation_energy_meV_per_atom": 120, "layer_band_gap_eV": 0.0, "layer_states_at_fermi_level_per_eV_per_atom": 0.46, "layer_work_function_eV": 3.95, "layer_magnetic_order": "antiferromagnetic", "layer_thickness_between_outermost_nuclei_Å": 4.4, "layer_strain_when_freed_percent": -0.7, "layer_spacing_in_the_crystal_Å": 6.88, "shortest_contact_between_layers_Å": 3.67}, "structure": {"free_layer": {"layer_group_in_its_standard_setting": "pm2m", "cell": {"a": 8.16, "b": 8.796, "gamma": 90.0}, "columns": ["element", "x", "y", "height_Å", "moment_within_its_sphere_μB"], "atoms": [["Mn", 0.1206, 0.0, 0.0, 4.2], ["Mn", 0.3757, 0.5, 0.0, 3.92], ["Mn", 0.6206, 0.0, 0.0, -4.2], ["Mn", 0.8758, 0.5, 0.0, -3.92], ["Rh", 0.128, 0.3014, 0.0, 0.12], ["Rh", 0.128, 0.6986, 0.0, 0.12], ["Rh", 0.628, 0.3014, 0.0, -0.12], ["Rh", 0.628, 0.6986, 0.0, -0.12], ["Bi", 0.1264, 0.5, -2.2, -0.02], ["Bi", 0.6264, 0.5, -2.2, 0.02], ["Bi", 0.3774, 0.1942, -1.683, 0.02], ["Bi", 0.3774, 0.8058, -1.683, 0.02], ["Bi", 0.8773, 0.1942, -1.683, -0.02], ["Bi", 0.8773, 0.8058, -1.683, -0.02], ["Bi", 0.3774, 0.1942, 1.683, 0.02], ["Bi", 0.3774, 0.8058, 1.683, 0.02], ["Bi", 0.8773, 0.1942, 1.683, -0.02], ["Bi", 0.8773, 0.8058, 1.683, -0.02], ["Bi", 0.1264, 0.5, 2.2, -0.02], ["Bi", 0.6264, 0.5, 2.2, 0.02]], "relaxed_in": "r²SCAN+rVV10"}, "bulk_crystal": {"cell": {"a": 8.857, "b": 13.764, "c": 4.106}, "sites": [["Mn", "2a", 0, 0, 0], ["Mn", "2c", 0.5, 0, 0.5], ["Rh", "4g", 0.3011, 0, 0], ["Bi", "4i", 0, 0.3412, 0], ["Bi", "8q", 0.1918, 0.1219, 0.5]], "relaxed_in": "r²SCAN+rVV10", "starting_structure": "a calculated one from the Open Quantum Materials Database"}}, "ground_state": {"method": "r²SCAN+rVV10", "program": "dft", "energy_above_hull_meV_per_atom": 22, "magnetic_order": "antiferromagnetic"}, "notes_on_the_results": {"notes": ["The cell given is the layer's magnetic one, with 2 times the area of its chemical cell.", "The shortest contact between the crystal's layers is Bi–Bi, which may be partly a chemical bond, unlike those in the van der Waals crystals of our tests.", "The remaining notes are on the crystal's structure and ground state.", "In its magnetic order, a distortion shifts atoms by up to 0.03 Å, which is averaged out in the structure that is given."]}, "run_times": {"this_property": ["r²SCAN+rVV10 single point, 10 runs (20 atoms, spin-polarised): from 49 s (49 k-points, cell with vacuum) to 4.1 min (490 k-points) on 16 vCPUs (AMD EPYC), summing to 26 min.", "r²SCAN+rVV10 relaxation in a fixed cell, 4 runs (20 atoms, 49 k-points, spin-polarised, cell with vacuum): from 46 s (4 steps) to 90 s (5 steps) on 16 vCPUs (AMD EPYC), summing to 4.6 min.", "r²SCAN+rVV10 single point with band energies (20 atoms, 49 k-points, bands at 70 k-points, spin-polarised, cell with vacuum): 4.1 min on 16 vCPUs (AMD EPYC).", "Together these used 9.2 vCPU-hours."]}}